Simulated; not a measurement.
{"formula": "BP", "space_group": "P6_3mc", "property": "point defect", "of": {"defect": "Si on B's site"}, "method": {"name": "r²SCAN supercell at one k-point, searched from several starting structures in PBEsol, corrected for its size, and set against HSE06's band edges", "program": "VASP 6.6.1, with our DFT code for the band edges and the permittivity, and pydefect 0.10.1 for the correction", "known_error": "Twenty donors' levels were 0.15 eV from measured ones on average, but the seven deeper than 0.1 eV were 0.4 off and the worst 1.4; formation energies were 0.5 eV off for Schottky and Frenkel pairs, nearly all in halides, and a like calculation of neutral oxygen vacancies was 0.8 eV off."}, "notes": ["Charges from +1 to −1 were calculated, in a supercell of 72 atoms whose images lie 9.6 Å apart. There, at one mean-value k-point, away from Γ, VASP relaxed eight defect structures with PBEsol, and then, with r²SCAN, the best at each charge that the defect held. A relaxation stops, often at its first step in the second functional, once it is predicted to gain under 4 meV more in the first or 8 meV in the second, and that gain is counted. One that runs out of steps may have up to 50 meV left. The size correction (after Kumagai and Oba) uses a static permittivity of 8.6 to 9.1 by axis.", "Only the nearest neighbours are listed, so longer bonds may be left out.", "The remaining notes are on the crystal's structure and ground state.", "A real form can lie above another if it is made at high pressure or temperature. DFT can also misrank two forms, as r²SCAN puts rutile above anatase, and hcp Co above bcc.", "The gap in r²SCAN is typically 20 to 30% too narrow, by our tests."], "caution": "Some of these results are doubtful; see the notes after them.", "structure": {"cell": {"a": 3.191, "c": 5.295}, "sites": [["B", "2b", "1/3", "2/3", 0], ["P", "2b", "1/3", "2/3", 0.3742]], "relaxed_in": "r²SCAN", "starting_structure": "a calculated one from the Materials Project"}, "values": {"host_band_gap_eV": 1.71, "stable_charges": [1, 0], "transition_levels": [{"charges": "+1/0", "above_valence_band_eV": 1.65, "below_conduction_band_eV": 0.06, "kind": "shallow donor"}], "formation_energy_with_fermi_level_at_valence_band_top_eV": {"+1": 0.8, "0": 2.45}, "formation_energy_with_fermi_level_in_mid_gap_eV": 1.66, "growth_for_these_energies": {"favours_the_defect": "most", "chemical_potentials_from_elements_at_0_K_eV": {"Si": -0.25, "B": -0.83}, "in_equilibrium_with": ["solid SiP from the Materials Project"]}}, "ground_state": {"method": "r²SCAN", "program": "our DFT code", "energy_above_hull_meV_per_atom": 14, "magnetic_order": "none"}, "notes_on_the_results": {"notes": ["Aligned by the mean electrostatic potential, HSE06's valence-band top lies 0.38 eV below r²SCAN's, and its conduction-band bottom 0.11 eV above r²SCAN's, whose gap is 1.22 eV with the supercell's settings. Unless it is said below, a deep level stays put while those edges move, so its depth changes by that edge's shift.", "The level (+1/0) is shallow: no deeper state of its electron was found by a search that began in PBEsol, and a hydrogen-like model with a calculated band mass of 0.34 free-electron masses binds it by roughly 0.06 eV.", "At a charge of +1, it has 4 P at 2.15 Å, where B had 4 P at 1.96 Å.", "At a charge of −1 the extra electrons spread widely from each of the search's usual starting structures that settled in PBEsol, whose conduction band lies too low. So four distorted starting structures were relaxed again at a k-point where that band lies 0.85 eV higher. None gave a settled structure with those electrons localised in the gap. A DX centre isn't ruled out.", "The remaining notes are on the crystal's structure and ground state.", "The crystal lies 14 meV per atom above another structure of this formula, a measured one (COD 9008835) in space group F-43m."]}, "run_times": {"this_property": ["Our DFT code, r²SCAN single point (4 atoms, 245 k-points): 3 s on 4 vCPUs (Intel Xeon 6975P-C).", "Our DFT code, HSE06 single point with band energies (4 atoms, 405 k-points, bands at 1 k-point): 20 s on 16 vCPUs (Intel Xeon).", "Our DFT code, r²SCAN single point with band energies (4 atoms, 486 k-points, bands at 4 k-points): 3 s on 4 vCPUs (Intel Xeon 6975P-C).", "Our DFT code, r²SCAN DFPT Γ-point phonons, permittivity and Born charges with their ground state (4 atoms, 405 k-points, further k-points of its own for the field's response): 23 s on 4 vCPUs (Intel Xeon).", "pydefect, finite-size charge corrections, 7 runs: 2 s each on 4 vCPUs (AMD EPYC), summing to 14 s.", "Its runs, timed or not, include those on the perfect crystal, and any on an element, but not those behind its hull of competing phases."]}}